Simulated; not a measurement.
{"formula": "TlNbF6", "space_group": "Fm-3m", "property": "a calculation that gave no result", "of": {"calculation": "the phonons' Boltzmann equation", "settings": {"functional": "r2SCAN", "temperature": 300, "grain": 100}}, "method": {"name": "the phonons' Boltzmann equation, for the crystal as relaxed in r²SCAN", "program": "dft"}, "notes": ["The remaining notes are on the crystal's structure and ground state.", "The gap of a halide in r²SCAN is typically 25 to 35% too narrow, by our tests."], "caution": "The crystal's structure or ground state is in some doubt; see the notes after the results.", "structure": {"cell": {"a": 9.423}, "sites": [["Tl", "4a", 0, 0, 0], ["Nb", "4b", 0.5, 0.5, 0.5], ["F", "24e", 0.2978, 0, 0]], "relaxed_in": "r²SCAN", "starting_structure": "a calculated one from the Open Quantum Materials Database"}, "ground_state": {"method": "r²SCAN", "program": "dft", "energy_above_hull_meV_per_atom": 32, "magnetic_order": "none"}, "notes_on_the_results": {"notes": ["The conductivity isn't settled, since the fitted force constants miss the harmonic forces by 8.1%, where the limit is 5%. That is a failure of the fit, which can come of displacing a loosely held atom too far, and isn't a finding about the crystal.", "The remaining notes are on the crystal's structure and ground state.", "The crystal lies 32 meV per atom above another structure of this formula, one from our own calculations in space group R-3."]}, "run_times": {"this_calculation": ["Drawing of randomly displaced supercells: 1 s on 4 vCPUs (AMD EPYC).", "r²SCAN single point, 54 runs: from 5 s (24 atoms, 4 k-points) to 11 s (40 atoms, 4 k-points) on 4 vCPUs (AMD EPYC), summing to 8.0 min.", "r²SCAN single point, 12 runs (40 atoms): from 6 s to 20 s (both of those: 2×2×2 k-mesh) on 16 vCPUs, summing to 2.1 min.", "r²SCAN DFPT permittivity and Born charges with their ground state (8 atoms, 4×4×4 k-mesh, further k-points of its own for the field's response): 9 s on 4 vCPUs (AMD EPYC).", "phono3py, harmonic phonons, after a fit of force constants to given forces (8 atoms, 1,331 q-points): 5 s on 16 vCPUs (AMD EPYC).", "Together these used 68 vCPU-minutes."]}}